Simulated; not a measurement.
{"formula": "RhPd6Cu", "space_group": "P4/mmm", "property": "electric field gradients and quadrupole couplings", "method": {"name": "r²SCAN", "program": "our DFT code", "known_error": "In our tests on 74 crystals, none a known magnet or with a U, 83 quadrupole couplings lay typically 10% from the measured ones, but small ones can be far off, and in four salts with nearly degenerate d orbitals Fe's Mössbauer splittings were mostly 1.6 to 3 times too large."}, "notes": ["The gradients are for atoms at rest. Vzz is the tensor's principal value of largest size. A coupling is the size of eQVzz/h, for the isotope's tabulated quadrupole moment Q (Stone, IAEA, INDC(NDS)-0833, 2021). A site's number counts its element's sites in the structure's order.", "The gradients are those of the magnetic state, whose order, uneven filling of the orbitals or slight distortion can give a site a gradient or an asymmetry that the structure's symmetry forbids. Where it makes a site's atoms differ, the largest is given. An NQR line leaves out the hyperfine field of that order, which would split it.", "The remaining notes are on the crystal's structure and ground state.", "r²SCAN can give a metal moments that are too large, or that the real one lacks, and can choose the wrong order."], "caution": "Some of these results are doubtful; see the notes after them.", "values": {"sites": {"Rh": {"Vzz_1e21_V_per_m2": -1.47, "asymmetry": 0.0}, "Pd1": {"Vzz_1e21_V_per_m2": -2.76, "asymmetry": 0.0, "isotope": "105Pd", "quadrupole_coupling_size_MHz": 44.0, "highest_NQR_line_MHz": 13.2}, "Pd2": {"Vzz_1e21_V_per_m2": 0.83, "asymmetry": 0.0, "isotope": "105Pd", "quadrupole_coupling_size_MHz": 13.3, "highest_NQR_line_MHz": 3.98}, "Pd3": {"Vzz_1e21_V_per_m2": -0.91, "asymmetry": 0.35, "isotope": "105Pd", "quadrupole_coupling_size_MHz": 14.5, "highest_NQR_line_MHz": 4.25}, "Cu": {"Vzz_1e21_V_per_m2": 0.85, "asymmetry": 0.0, "Vzz_axis": "along c", "isotope": "63Cu", "quadrupole_coupling_size_MHz": 4.54, "highest_NQR_line_MHz": 2.27}}}, "structure": {"cell": {"a": 3.872, "c": 7.723}, "sites": [["Rh", "1a", 0, 0, 0], ["Pd", "1c", 0.5, 0.5, 0], ["Pd", "1d", 0.5, 0.5, 0.5], ["Pd", "4i", 0, 0.5, 0.2533], ["Cu", "1b", 0, 0, 0.5]], "relaxed_in": "r²SCAN", "starting_structure": "a calculated one from the Alexandria database"}, "ground_state": {"method": "r²SCAN", "program": "our DFT code", "energy_above_hull_meV_per_atom": 34, "magnetic_order": "ferromagnetic"}, "notes_on_the_results": {"notes": ["By Löwdin's projections, Cu's d orbitals hold 9.78 electrons, and dxy + dx²−y² − (dxz + dyz)/2 − dz² is +0.01, with z along the axis of Vzz. These counts move charge from anions to cations, so they compare only between sites with like neighbours, and to about 0.03 electron. A positive imbalance makes Vzz more positive, but uneven p orbitals, which aren't counted, often outweigh it.", "The gradient at Pd1, Pd2 and Pd3 is what is left of large parts that cancel. In our repeats of gradients over 0.3 × 10²¹ V/m² that passed our other checks, our DFT code's and VASP's sizes differed by over a quarter at 3 of 36 sites of Pd and 12 of 55 of Pt.", "At Rh, Pd1, Pd2 and Pd3, a coarser mesh of k-points may change the gradient by up to a quarter, or by 0.04 × 10²¹ V/m² where it is small.", "The remaining notes are on the crystal's structure and ground state.", "The ground state leaves out spin–orbit coupling, which is strong on Rh, and can change or remove the moments, and with them the order and any gap."]}, "run_times": {"this_property": ["Our DFT code, r²SCAN single point with electric field gradients, 2 runs (8 atoms, spin-polarised): 50 s (1,620 k-points) and 74 s (3,388 k-points) on 16 vCPUs (AMD EPYC).", "Our DFT code, r²SCAN single point (8 atoms, 784 k-points, spin-polarised): 78 s on 4 vCPUs (AMD EPYC).", "Together these used 38 vCPU-minutes."]}}